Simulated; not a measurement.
{"formula": "MgZrSb2", "space_group": "P-3m1", "property": "Bader charges", "method": {"name": "r²SCAN+rVV10, with Bader's analysis of the density", "program": "our DFT code", "known_error": "In our tests on over 100 crystals, our DFT code's and VASP's mean charges of an element differed by 0.01 e in the median, and by about 0.3 e at most, in perchlorates, where our DFT code's match a calculation with all the electrons."}, "notes": ["A Bader charge is not an oxidation state: in a salt it's usually smaller, and in an alloy it also counts how the atoms share the space.", "Our own script averages the atoms' charges, and gives any maximum of the density on a bond between two like atoms of a non-metal or metalloid to those atoms.", "Electrons between the atoms, as in an electride, count as an atom's unless the density has a maximum there.", "The values leave out spin–orbit coupling."], "structure": {"cell": {"a": 4.112, "c": 6.915}, "sites": [["Mg", "1a", 0, 0, 0], ["Zr", "1b", 0, 0, 0.5], ["Sb", "2d", "1/3", "2/3", 0.2497]], "relaxed_in": "r²SCAN+rVV10", "starting_structure": "a calculated one from the Alexandria database"}, "values": {"mean_charges_e": {"Mg": 1.6, "Zr": 1.54, "Sb": -1.57}, "mean_basin_volumes_Å3": {"Mg": 6.6, "Zr": 16.2, "Sb": 39.3}}, "ground_state": {"method": "r²SCAN+rVV10", "program": "our DFT code", "energy_above_hull_meV_per_atom": 12, "magnetic_order": "none"}, "run_times": {"this_property": ["Our DFT code, r²SCAN+rVV10 single point with Bader charges (4 atoms, 2,560 k-points): 30 s on 4 vCPUs (Intel Xeon)."]}}